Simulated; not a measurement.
{"formula": "InSb3S6", "space_group": "P2_1/m", "property": "relaxed structure and formation energy", "method": {"name": "r²SCAN+rVV10", "program": "dft", "known_error": "On crystals of molecules or chains in our tests, it missed measured formation enthalpies by 0.07 eV per atom and volumes by 3% on average. Its competing phases and elements may have used any of our builds. Put on one zero, their energies agreed within 0.13 meV per atom in nine of ten, but about one magnetic run in fifty ended in another state."}, "notes": ["A learned potential took the relaxation's first steps, and DFT finished it. No distortion of lower symmetry was looked for, except any that an order of spins or orbitals brings, so the crystal may be unstable against one.", "The values with spin–orbit coupling rest on a further run, with no atom moved. All the others leave it out.", "The hull is built from a list of measured and predicted phases of these elements, in the same method. Most of those were relaxed by a learned potential and then loosely by DFT, which in a few left the potential's cell as it was.", "A label such as Sb1 counts that element's sites, in the structure's order.", "The formation energy is relative to fcc In, rhombohedral Sb and orthorhombic S₈.", "Our list of phases has no other structure of this formula, so none was compared.", "The gap in r²SCAN+rVV10 is typically 20 to 30% too narrow, by our tests."], "structure": {"cell": {"a": 12.281, "b": 3.746, "c": 12.401, "beta": 104.09}, "sites": [["In", "2e", 0.055, 0.25, 0.2737], ["Sb", "2e", 0.2428, 0.25, 0.5917], ["Sb", "2e", 0.5589, 0.25, 0.1437], ["Sb", "2e", 0.8386, 0.25, 0.9449], ["S", "2e", 0.0228, 0.25, 0.8869], ["S", "2e", 0.2344, 0.25, 0.1989], ["S", "2e", 0.2786, 0.25, 0.8033], ["S", "2e", 0.5981, 0.25, 0.9575], ["S", "2e", 0.6254, 0.25, 0.4225], ["S", "2e", 0.9477, 0.25, 0.5994]], "relaxed_in": "r²SCAN+rVV10", "before_relaxation": {"source": "a calculated one from the Alexandria database", "space_group": "P2_1/m", "cell": {"a": 12.59, "b": 3.801, "c": 13.056, "beta": 107}, "sites": [["In", "2e", 0.0623, 0.25, 0.2713], ["Sb", "2e", 0.2382, 0.25, 0.6042], ["Sb", "2e", 0.5632, 0.25, 0.1362], ["Sb", "2e", 0.8438, 0.25, 0.9423], ["S", "2e", 0.0238, 0.25, 0.8914], ["S", "2e", 0.2327, 0.25, 0.1986], ["S", "2e", 0.275, 0.25, 0.8064], ["S", "2e", 0.5987, 0.25, 0.958], ["S", "2e", 0.6309, 0.25, 0.4024], ["S", "2e", 0.9444, 0.25, 0.6096]]}}, "values": {"formation_energy_eV_per_atom": -0.334, "energy_above_hull_meV_per_atom": 104, "cohesive_energy_eV_per_atom": 3.28, "band_gap_eV": 1.3, "gap_is_direct": false, "least_direct_gap_eV": 1.47, "density_g_per_cm3": 4.04, "volume_Å3_per_atom": 27.67, "magnetic_order": "none", "formation_energy_with_spin_orbit_eV_per_atom": -0.327, "band_gap_with_spin_orbit_eV": 1.27, "least_direct_gap_with_spin_orbit_eV": 1.44, "dimensions_of_bonding": 1, "is_polar": false, "nearest_neighbours_Å": {"In–S": 2.45, "Sb–S": 2.47}, "neighbours": {"In": "5 S (2 at 2.45, 1 at 2.59 and 2 at 2.73 Å) [distorted InS₅ square pyramid]", "Sb1": "3 S (2 at 2.51 and 1 at 2.55 Å) [SbS₃ trigonal pyramid]", "Sb2": "5 S (1 at 2.47, 2 at 2.70 and 2 at 2.76 Å)", "Sb3": "6 S (1 at 2.54, 2 at 2.59 and 3 at 3.00 Å)", "S1": "3 Sb (1 at 2.54 and 2 at 3.00 Å) and 2 In at 2.73 Å", "S2": "1 In at 2.59 Å and 2 Sb at 2.59 Å", "S3": "3 Sb (1 at 2.55 and 2 at 2.70 Å)", "S4": "4 Sb (1 at 2.47, 2 at 2.76 and 1 at 3.00 Å)", "S5": "2 Sb at 2.51 Å (97° apart)", "S6": "2 In at 2.45 Å (100° apart)"}, "shortest_distances_of_other_pairs_Å": {"In–In": 3.75, "Sb–Sb": 3.75, "In–Sb": 3.78}, "lowest_mixture_of_other_formulas": [{"formula": "Sb2S3", "space_group": "Pnma", "share_of_atoms": 0.5, "formation_energy_eV_per_atom": -0.319, "structure_is_from": "the Materials Project"}, {"formula": "InSbS3", "space_group": "Pnma", "share_of_atoms": 0.5, "formation_energy_eV_per_atom": -0.557, "structure_is_from": "the Materials Project"}], "energy_above_that_mixture_meV_per_atom": 104}, "notes_on_the_results": {"notes": ["Through its 5 S, In shares edges with 2 In and 3 Sb, and corners with 2 Sb. Through its 3 S, Sb1 shares corners with 4 Sb (Sb–S–Sb 97 to 101°). Through its 5 S, Sb2 shares edges with 4 Sb, and corners with 5 Sb (Sb–S–Sb 101 to 124°). Through its 6 S, Sb3 shares edges with 3 In and 4 Sb, and corners with 2 In and 3 Sb (Sb–S–Sb 118 to 124°).", "The strongest bonds, judged by their lengths, form chains, and the shortest contact between those is Sb–S at 3.00 Å.", "No moments survive from a start with parallel spins.", "The band gap is indirect, from a point near k = (0, 0.19, 0.45) to the zone-boundary point k = (0.5, 0, −0.5). The least direct gap lies at a point near k = (0.17, 0, −0.28). Here k is in the reciprocal axes of the conventional cell."]}, "run_times": {"relaxation_and_ground_state": ["The learned potential PET-MAD, first guess at the structure, which DFT may not use (20 atoms): 9 s on 4 vCPUs (AMD EPYC).", "r²SCAN+rVV10 single point (20 atoms, 18 k-points, spin-polarised): 8 s on 16 vCPUs (AMD EPYC).", "r²SCAN+rVV10 single point (20 atoms, 18 k-points): 9 s on 4 vCPUs (AMD EPYC).", "r²SCAN+rVV10 relaxation, 2 runs (20 atoms): 13 s (72 k-points, 2 steps) and 16 s (18 k-points, 11 steps) on 16 vCPUs (AMD EPYC).", "r²SCAN+rVV10 single point with band energies, 3 runs (20 atoms, 18 k-points): from 11 s (bands at 47 k-points) to 18 s (bands at 73 k-points) on 16 vCPUs (AMD EPYC), summing to 40 s.", "r²SCAN+rVV10+SOC single point with band energies (20 atoms, 18 k-points, bands at 16 k-points): 23 s on 16 vCPUs (AMD EPYC).", "Together these used 28 vCPU-minutes."]}}